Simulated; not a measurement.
{"material": "Tl on β-Ga₂O₃(100)", "family": "contacts to zinc oxide and gallium oxide", "design": {"semiconductor": "beta-Ga2O3", "face": "(100)", "contact": "Tl"}, "name": "Tl on β-Ga₂O₃(100)", "semiconductor": "beta-Ga2O3", "semiconductor_face": "(100)", "contact": "Tl", "contact_structure": "hcp", "contact_space_group": "P6_3/mmc", "spin": "none, so any magnetic order is left out", "terminating_element": null, "segregated_element": null, "method": "Periodic cells of alternating semiconductor and contact, each with two interfaces and its own orientation of the contact, which takes the strain. The learned potential PET-MAD chose each cell's endings and arrangement. The DFT code then relaxed all but the semiconductor's middle in r²SCAN (PAW, 480 eV). A barrier joins r²SCAN's Fermi level to the bulk's HSE06 band edges through the electrostatic potential in that middle. It and the interface energy are means of the cell's two interfaces. The interface energy is against the bulk semiconductor and the strained contact, whose strain energy is the learned potential's, at the chemical potentials given, which are in the middle of any range that is left free, and against the pure element for any added atoms. That with no reservoir has each cell at the potentials that favour it least, of those that the two crystals allow. A relaxation has settled once its forces are under 0.12 eV/Å and the next step promises under 0.03 eV, or once they are under 0.35 eV/Å and two steps have gained under 0.03 eV.", "check_against_measurements": {"summary": "This method failed its comparison with measurements on such contacts. Against published electron barriers of 28 contacts on ZnO and β-Ga₂O₃, it was 0.57 eV off (root mean square), and 0.28 eV too low on average. The difference between two contacts was 0.75 eV off, which is worse than the 0.25 eV of predicting none, as it makes barriers vary with the metal far more than measured ones do. Compounds and interface energies are unchecked. That comparison came before the search was made to favour stoichiometric faces, and a rerun of most of its cases was still worse than predicting none. The calculated gaps of ZnO and β-Ga₂O₃ are only 2.50 and 4.19 eV, against a measured 3.35 (as quoted in Allen's thesis, University of Canterbury, 2008) and 4.88 (as quoted by Mock et al., Physical Review B 96, 245205, 2017), so hole barriers are probably too low. So these values are this method's, and aren't known to be a real contact's.", "properties": {}}, "notes": ["with one cell, the barrier is that of the arrangement found, and another search could give a different one", "every interface is clean and at 0 K; the search lets the outer 3 to 4 Å of each crystal mix, which for a reactive metal can take up most or all of the contact, as that may be only 11 Å thick", "the search is short and can miss the lowest arrangement, and the barriers have no image lowering or band bending", "the k-mesh is shifted to leave out the zone's centre, so states at a band's very edge aren't sampled; a negative barrier means that the Fermi level lies in the band, and its size is rough", "in choosing the cells, any more or less O than a stoichiometric face has was priced at whichever end of the semiconductor's range of chemical potentials favours it least"], "caution": "Some of these results are doubtful; see the notes after them.", "electron_barrier_eV": 0.28, "hole_barrier_eV": 3.91, "hse06_band_gap_eV": 4.19, "interface_energy_J_per_m2": 0.89, "interface_energy_with_no_reservoir_J_per_m2": 0.89, "values_are": "means over the cells", "cells_without_a_result": 0, "barrier_standard_error_eV": 0.27, "barrier_standard_error_is": "from the 0.27 eV by which such a contact's cells usually scatter", "chemical_potentials_against_the_elements_eV": {"Ga": -2.61, "O": -1.74, "Tl": 0.0}, "cells": [{"contact_face": "(0001)", "contact_strains_percent": [-0.7, -6.1], "area_angstrom2": 70.6, "formula": "Ga64O96Tl42", "electron_barrier_eV": 0.28, "hole_barrier_eV": 3.91, "interface_energy_J_per_m2": 0.89, "k_mesh": [4, 2, 1], "largest_force_eV_per_angstrom": 0.028, "relaxation_settled": true, "thickest_mixed_layer_angstrom": 0.0, "contact_atoms": 42, "contact_atoms_over_3.6_angstrom_from_the_semiconductors": 28, "structure_from_the_learned_potential": {"lattice_angstrom": [[-6.077, 0.0, 0.0], [-3.038, -11.616, 0.0], [0.104, -2.336, 42.729]], "species": ["Tl", "Tl", "Tl", "Tl", "Tl", "Tl", "Tl", "Tl", "Tl", "Tl", "Tl", "Tl", "Tl", "Tl", "O", "O", "O", "O", "O", "O", "O", "O", "Ga", "Ga", "Ga", "Ga", "Ga", "Ga", "Ga", "Ga", "O", "O", "O", "O", "O", "O", "O", "O", "Ga", "Ga", "Ga", "Ga", "Ga", "Ga", "Ga", "Ga", "O", "O", "O", "O", "O", "O", "O", "O", "O", "O", "O", "O", "O", "O", "O", "O", "Ga", "Ga", "Ga", "Ga", "Ga", "Ga", "Ga", "Ga", "O", "O", "O", "O", "O", "O", "O", "O", "Ga", "Ga", "Ga", "Ga", "Ga", "Ga", "Ga", "Ga", "O", "O", "O", "O", "O", "O", "O", "O", "O", "O", "O", "O", "O", "O", "O", "O", "Ga", "Ga", "Ga", "Ga", "Ga", "Ga", "Ga", "Ga", "O", "O", "O", "O", "O", "O", "O", "O", "Ga", "Ga", "Ga", "Ga", "Ga", "Ga", "Ga", "Ga", "O", "O", "O", "O", "O", "O", "O", "O", "O", "O", "O", "O", "O", "O", "O", "O", "Ga", "Ga", "Ga", "Ga", "Ga", "Ga", "Ga", "Ga", "O", "O", "O", "O", "O", "O", "O", "O", "Ga", "Ga", "Ga", "Ga", "Ga", "Ga", "Ga", "Ga", "O", "O", "O", "O", "O", "O", "O", "O", "Tl", "Tl", "Tl", "Tl", "Tl", "Tl", "Tl", "Tl", "Tl", "Tl", "Tl", "Tl", "Tl", "Tl", "Tl", "Tl", "Tl", "Tl", "Tl", "Tl", "Tl", "Tl", "Tl", "Tl", "Tl", "Tl", "Tl", "Tl"], "cartesian_positions_angstrom": [[-3.306, -9.424, -17.067], [-6.342, -7.762, -17.065], [-3.333, -2.784, -17.034], [-6.305, -4.474, -16.978], [-6.301, -1.101, -16.971], [-3.239, -6.09, -16.966], [-6.278, -11.101, -16.962], [-1.515, -2.826, -14.224], [-7.602, -9.522, -14.174], [-4.563, -7.762, -14.179], [-4.546, -4.483, -13.909], [-7.578, -6.204, -13.831], [-4.543, -1.193, -13.9], [-4.542, -11.07, -13.826], [-4.556, -9.949, -11.05], [-4.556, -4.132, -11.046], [-1.518, -4.132, -11.041], [-7.595, -9.933, -11.048], [-7.596, -7.396, -11.027], [-4.558, -1.596, -11.023], [-1.519, -1.598, -11.016], [-4.558, -7.412, -11.025], [-6.084, -2.867, -10.723], [-6.077, -8.674, -10.732], [-3.038, -8.674, -10.732], [-3.032, -2.867, -10.723], [-1.517, -5.759, -10.083], [-7.594, -11.564, -10.094], [-4.556, -11.575, -10.082], [-4.556, -5.77, -10.094], [-3.033, -11.554, -9.056], [-6.078, -11.554, -9.056], [-3.04, -5.748, -9.057], [-6.071, -5.748, -9.057], [-6.075, -2.899, -8.852], [-6.076, -8.707, -8.859], [-3.039, -2.899, -8.852], [-3.038, -8.707, -8.859], [-1.519, -2.864, -7.804], [-7.595, -8.672, -7.809], [-4.557, -2.864, -7.802], [-4.557, -8.671, -7.808], [-6.075, -5.848, -7.058], [-3.038, -5.848, -7.058], [-3.038, -0.038, -7.058], [0.001, -0.038, -7.057], [-1.518, -1.236, -7.009], [-4.556, -1.237, -7.003], [-7.595, -7.045, -7.009], [-4.556, -7.046, -7.005], [-1.518, -4.466, -6.899], [-4.556, -4.466, -6.897], [-7.594, -10.272, -6.899], [-4.557, -10.272, -6.9], [-3.038, -11.461, -5.072], [-6.076, -11.461, -5.072], [-6.076, -5.654, -5.073], [-3.038, -5.654, -5.073], [-3.038, -8.846, -4.931], [-6.076, -8.846, -4.931], [-6.076, -3.038, -4.931], [-3.038, -3.038, -4.931], [-7.596, -10.055, -4.864], [-4.557, -10.055, -4.864], [-4.557, -4.247, -4.864], [-1.519, -4.247, -4.864], [-6.076, -1.428, -4.054], [-3.038, -1.428, -4.054], [-6.076, -7.236, -4.054], [-3.038, -7.236, -4.054], [-4.557, -1.385, -3.02], [-1.519, -1.385, -3.02], [-4.557, -7.193, -3.02], [-7.596, -7.193, -3.02], [-7.596, -10.19, -2.931], [-4.557, -10.19, -2.931], [-4.557, -4.382, -2.931], [-1.519, -4.382, -2.931], [-6.076, -10.147, -1.897], [-3.038, -10.147, -1.897], [-3.038, -4.339, -1.897], [-6.076, -4.339, -1.897], [-4.557, -1.52, -1.087], [-1.519, -1.52, -1.087], [-4.557, -7.328, -1.087], [-7.596, -7.328, -1.087], [-3.038, -2.729, -1.02], [-6.076, -2.729, -1.02], [-3.038, -8.537, -1.02], [-6.076, -8.537, -1.02], [-3.038, -0.118, -0.913], [-6.076, -0.118, -0.913], [-3.038, -5.926, -0.913], [-6.076, -5.926, -0.913], [-4.557, -1.303, 0.913], [-1.519, -1.303, 0.913], [-4.557, -7.111, 0.913], [-7.596, -7.111, 0.913], [-7.596, -10.308, 1.02], [-4.557, -10.308, 1.02], [-4.557, -4.5, 1.02], [-1.519, -4.5, 1.02], [-6.076, -11.517, 1.087], [-3.038, -11.517, 1.087], [-3.038, -5.709, 1.087], [-6.076, -5.709, 1.087], [-4.557, -2.89, 1.897], [-1.519, -2.89, 1.897], [-4.557, -8.698, 1.897], [-7.596, -8.698, 1.897], [-3.038, -2.847, 2.931], [-6.076, -2.847, 2.931], [-3.038, -8.655, 2.931], [-6.076, -8.655, 2.931], [-3.038, -0.036, 3.02], [-6.076, -0.036, 3.02], [-3.038, -5.844, 3.02], [-6.076, -5.844, 3.02], [-4.557, -11.61, 4.054], [-7.596, -11.61, 4.054], [-1.519, -5.802, 4.054], [-4.557, -5.802, 4.054], [-3.038, -2.982, 4.864], [-6.076, -2.982, 4.864], [-3.038, -8.79, 4.864], [-6.076, -8.79, 4.864], [-1.519, -4.192, 4.931], [-4.557, -4.192, 4.931], [-7.596, -10.0, 4.931], [-4.557, -10.0, 4.931], [-1.52, -1.576, 5.073], [-4.557, -1.576, 5.073], [-7.595, -7.384, 5.073], [-4.558, -7.384, 5.072], [-3.038, -8.572, 6.898], [-3.038, -2.765, 6.901], [-6.077, -2.765, 6.9], [-6.077, -8.571, 6.9], [-3.04, -5.991, 7.01], [-6.078, -0.185, 7.007], [-3.04, -0.186, 7.013], [-6.078, -5.992, 7.012], [-7.598, -7.189, 7.057], [-4.558, -7.189, 7.057], [-4.56, -1.382, 7.058], [-1.52, -1.382, 7.058], [-3.038, -10.172, 7.804], [-3.038, -4.364, 7.81], [-6.076, -10.172, 7.806], [-6.076, -4.364, 7.81], [-4.556, -10.141, 8.853], [-7.597, -10.141, 8.854], [-4.557, -4.333, 8.86], [-1.518, -4.332, 8.86], [-7.6, -7.292, 9.056], [-4.556, -7.292, 9.056], [-1.517, -1.486, 9.057], [-4.563, -1.486, 9.057], [-3.04, -7.264, 10.094], [-6.078, -7.276, 10.084], [-3.04, -1.46, 10.084], [-6.078, -1.47, 10.097], [-4.565, -10.167, 10.724], [-7.59, -10.167, 10.725], [-1.52, -4.359, 10.733], [-4.558, -4.36, 10.733], [-3.038, -5.624, 11.025], [-3.038, -11.438, 11.024], [-6.076, -11.438, 11.018], [-6.076, -5.64, 11.028], [-6.079, -8.904, 11.042], [-3.041, -8.901, 11.045], [-6.079, -3.103, 11.051], [-3.041, -3.087, 11.05], [-3.056, -8.499, 13.904], [-6.094, -6.756, 13.834], [-3.057, -1.894, 13.834], [-0.016, -0.171, 13.913], [-6.073, -3.448, 14.144], [-3.035, -5.212, 14.168], [-6.085, -10.133, 14.204], [-4.368, -6.855, 16.967], [-1.328, -1.846, 16.955], [-7.379, -8.472, 16.967], [-4.345, -0.225, 16.972], [-4.28, -10.161, 17.026], [-4.308, -3.521, 17.05], [-7.347, -5.181, 17.059], [-3.104, -1.827, 19.892], [-0.069, -0.18, 19.891], [-6.161, -10.129, 19.849], [-3.112, -5.158, 19.932], [-6.158, -3.488, 19.903], [-3.11, -8.465, 19.869], [-6.139, -6.813, 19.919], [-1.359, -1.846, 22.829], [-4.378, -0.184, 22.82], [-4.388, -10.128, 22.792], [-1.339, -5.158, 22.878], [-4.395, -3.492, 22.833], [-7.44, -8.473, 22.805], [-4.39, -6.823, 22.852]]}, "structure_relaxed_in_r2scan": {"lattice_angstrom": [[-6.077, 0.0, 0.0], [-3.038, -11.616, 0.0], [0.12, -2.265, 42.389]], "species": ["Tl", "Tl", "Tl", "Tl", "Tl", "Tl", "Tl", "Tl", "Tl", "Tl", "Tl", "Tl", "Tl", "Tl", "O", "O", "O", "O", "O", "O", "O", "O", "Ga", "Ga", "Ga", "Ga", "Ga", "Ga", "Ga", "Ga", "O", "O", "O", "O", "O", "O", "O", "O", "Ga", "Ga", "Ga", "Ga", "Ga", "Ga", "Ga", "Ga", "O", "O", "O", "O", "O", "O", "O", "O", "O", "O", "O", "O", "O", "O", "O", "O", "Ga", "Ga", "Ga", "Ga", "Ga", "Ga", "Ga", "Ga", "O", "O", "O", "O", "O", "O", "O", "O", "Ga", "Ga", "Ga", "Ga", "Ga", "Ga", "Ga", "Ga", "O", "O", "O", "O", "O", "O", "O", "O", "O", "O", "O", "O", "O", "O", "O", "O", "Ga", "Ga", "Ga", "Ga", "Ga", "Ga", "Ga", "Ga", "O", "O", "O", "O", "O", "O", "O", "O", "Ga", "Ga", "Ga", "Ga", "Ga", "Ga", "Ga", "Ga", "O", "O", "O", "O", "O", "O", "O", "O", "O", "O", "O", "O", "O", "O", "O", "O", "Ga", "Ga", "Ga", "Ga", "Ga", "Ga", "Ga", "Ga", "O", "O", "O", "O", "O", "O", "O", "O", "Ga", "Ga", "Ga", "Ga", "Ga", "Ga", "Ga", "Ga", "O", "O", "O", "O", "O", "O", "O", "O", "Tl", "Tl", "Tl", "Tl", "Tl", "Tl", "Tl", "Tl", "Tl", "Tl", "Tl", "Tl", "Tl", "Tl", "Tl", "Tl", "Tl", "Tl", "Tl", "Tl", "Tl", "Tl", "Tl", "Tl", "Tl", "Tl", "Tl", "Tl"], "cartesian_positions_angstrom": [[-3.266, -9.469, -16.976], [-6.284, -7.801, -17.015], [-3.287, -2.829, -16.966], [-6.278, -4.505, -16.884], [-6.25, -1.164, -16.923], [-3.199, -6.143, -16.896], [-6.227, -11.12, -16.871], [-1.535, -2.772, -14.284], [-7.623, -9.426, -14.262], [-4.591, -7.753, -14.24], [-4.569, -4.435, -14.072], [-7.588, -6.119, -13.967], [-4.551, -1.129, -14.048], [-4.549, -11.055, -13.951], [-4.561, -9.939, -10.985], [-4.56, -4.128, -10.987], [-1.523, -4.128, -10.982], [-7.598, -9.933, -10.988], [-7.598, -7.405, -10.963], [-4.56, -1.598, -10.967], [-1.522, -1.6, -10.958], [-4.56, -7.412, -10.967], [-6.083, -2.866, -10.736], [-6.08, -8.674, -10.733], [-3.04, -8.674, -10.736], [-3.038, -2.866, -10.734], [-1.522, -5.761, -10.073], [-7.598, -11.567, -10.08], [-4.56, -11.573, -10.072], [-4.56, -5.766, -10.081], [-3.038, -11.555, -9.018], [-6.081, -11.555, -9.017], [-3.043, -5.748, -9.018], [-6.076, -5.748, -9.019], [-6.078, -2.893, -8.833], [-6.078, -8.701, -8.832], [-3.041, -2.893, -8.832], [-3.04, -8.701, -8.833], [-1.521, -2.86, -7.811], [-7.598, -8.668, -7.81], [-4.56, -2.86, -7.809], [-4.559, -8.668, -7.809], [-6.078, -5.852, -7.062], [-3.04, -5.852, -7.062], [-3.04, -0.044, -7.062], [-0.001, -0.044, -7.062], [-1.521, -1.244, -6.961], [-4.559, -1.245, -6.958], [-7.598, -7.052, -6.96], [-4.559, -7.053, -6.958], [-1.52, -4.462, -6.868], [-4.559, -4.462, -6.867], [-7.597, -10.269, -6.867], [-4.559, -10.27, -6.868], [-3.039, -11.454, -5.04], [-6.077, -11.454, -5.04], [-6.077, -5.646, -5.04], [-3.038, -5.646, -5.04], [-3.038, -8.846, -4.931], [-6.076, -8.846, -4.931], [-6.076, -3.038, -4.931], [-3.038, -3.038, -4.931], [-7.596, -10.055, -4.864], [-4.557, -10.055, -4.864], [-4.557, -4.247, -4.864], [-1.519, -4.247, -4.864], [-6.076, -1.428, -4.054], [-3.038, -1.428, -4.054], [-6.076, -7.236, -4.054], [-3.038, -7.236, -4.054], [-4.557, -1.385, -3.02], [-1.519, -1.385, -3.02], [-4.557, -7.193, -3.02], [-7.596, -7.193, -3.02], [-7.596, -10.19, -2.931], [-4.557, -10.19, -2.931], [-4.557, -4.382, -2.931], [-1.519, -4.382, -2.931], [-6.076, -10.147, -1.897], [-3.038, -10.147, -1.897], [-3.038, -4.339, -1.897], [-6.076, -4.339, -1.897], [-4.557, -1.52, -1.087], [-1.519, -1.52, -1.087], [-4.557, -7.328, -1.087], [-7.596, -7.328, -1.087], [-3.038, -2.729, -1.02], [-6.076, -2.729, -1.02], [-3.038, -8.537, -1.02], [-6.076, -8.537, -1.02], [-3.038, -0.118, -0.913], [-6.076, -0.118, -0.913], [-3.038, -5.926, -0.913], [-6.076, -5.926, -0.913], [-4.557, -1.303, 0.913], [-1.519, -1.303, 0.913], [-4.557, -7.111, 0.913], [-7.596, -7.111, 0.913], [-7.596, -10.308, 1.02], [-4.557, -10.308, 1.02], [-4.557, -4.5, 1.02], [-1.519, -4.5, 1.02], [-6.076, -11.517, 1.087], [-3.038, -11.517, 1.087], [-3.038, -5.709, 1.087], [-6.076, -5.709, 1.087], [-4.557, -2.89, 1.897], [-1.519, -2.89, 1.897], [-4.557, -8.698, 1.897], [-7.596, -8.698, 1.897], [-3.038, -2.847, 2.931], [-6.076, -2.847, 2.931], [-3.038, -8.655, 2.931], [-6.076, -8.655, 2.931], [-3.038, -0.036, 3.02], [-6.076, -0.036, 3.02], [-3.038, -5.844, 3.02], [-6.076, -5.844, 3.02], [-4.557, -11.61, 4.054], [-7.596, -11.61, 4.054], [-1.519, -5.802, 4.054], [-4.557, -5.802, 4.054], [-3.038, -2.982, 4.864], [-6.076, -2.982, 4.864], [-3.038, -8.79, 4.864], [-6.076, -8.79, 4.864], [-1.519, -4.192, 4.931], [-4.557, -4.192, 4.931], [-7.596, -10.0, 4.931], [-4.557, -10.0, 4.931], [-1.519, -1.583, 5.041], [-4.557, -1.583, 5.041], [-7.595, -7.391, 5.041], [-4.557, -7.391, 5.041], [-3.037, -8.575, 6.869], [-3.038, -2.767, 6.87], [-6.076, -2.768, 6.869], [-6.076, -8.575, 6.87], [-3.037, -5.983, 6.963], [-6.075, -0.176, 6.962], [-3.037, -0.176, 6.965], [-6.075, -5.984, 6.964], [-7.595, -7.185, 7.066], [-4.556, -7.185, 7.066], [-4.557, -1.377, 7.066], [-1.518, -1.377, 7.066], [-3.037, -10.176, 7.813], [-3.037, -4.368, 7.814], [-6.076, -10.176, 7.815], [-6.075, -4.368, 7.814], [-4.555, -10.142, 8.836], [-7.595, -10.142, 8.838], [-4.556, -4.335, 8.838], [-1.518, -4.335, 8.836], [-7.596, -7.287, 9.023], [-4.554, -7.287, 9.023], [-1.515, -1.481, 9.023], [-4.558, -1.481, 9.023], [-3.037, -7.269, 10.086], [-6.075, -7.275, 10.08], [-3.037, -1.463, 10.078], [-6.075, -1.468, 10.087], [-4.559, -10.169, 10.739], [-7.59, -10.169, 10.741], [-1.516, -4.362, 10.738], [-4.556, -4.361, 10.742], [-3.036, -5.623, 10.971], [-3.037, -11.436, 10.973], [-6.075, -11.435, 10.964], [-6.075, -5.631, 10.97], [-6.074, -8.908, 10.989], [-3.037, -8.907, 10.994], [-6.075, -3.103, 10.994], [-3.035, -3.096, 10.992], [-3.039, -8.532, 14.1], [-6.094, -6.841, 14.01], [-3.061, -1.907, 13.984], [-0.014, -0.219, 14.107], [-6.061, -3.538, 14.312], [-3.012, -5.212, 14.314], [-6.069, -10.19, 14.348], [-4.415, -6.819, 16.959], [-1.386, -1.84, 16.925], [-7.416, -8.453, 16.936], [-4.398, -0.182, 16.991], [-4.317, -10.131, 17.033], [-4.341, -3.489, 17.037], [-7.396, -5.161, 17.088], [-3.054, -1.918, 19.797], [-0.035, -0.265, 19.788], [-6.107, -10.221, 19.742], [-3.072, -5.241, 19.828], [-6.098, -3.573, 19.789], [-3.046, -8.548, 19.764], [-6.097, -6.904, 19.817], [-1.391, -1.755, 22.67], [-4.425, -0.099, 22.679], [-4.418, -10.048, 22.639], [-1.381, -5.068, 22.724], [-4.415, -3.407, 22.68], [-7.466, -8.385, 22.653], [-4.437, -6.74, 22.706]]}}], "notes_on_the_results": {"notes": ["at electron barriers under 0.31 eV the Fermi level is inside r²SCAN's own conduction band, whose electrons may hold the barrier up", "the valence edge is the highest level on the k-mesh, without spin–orbit coupling, so the gap and the hole barrier may be a little over this method's converged values"]}, "run_times": ["structure search with the learned potential PET-MAD (202 atoms): 855 s on 16 vCPUs (AMD EPYC).", "r²SCAN relaxation (202 atoms): 306 s on 16 vCPUs (AMD EPYC).", "r²SCAN single point (202 atoms): 725 s on 16 vCPUs (AMD EPYC)."]}